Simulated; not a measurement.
{"material": "Y3Cu4Ge4", "space_group": "Immm (71)", "method": "Plane-wave PAW DFT in our DFT code, on a perfect, fully ordered crystal, which may really be disordered, or stable only at another pressure or temperature. The main method, r²SCAN, relaxed it at 0 K within its space group, and searched its primitive cell for a lower electronic or magnetic state. Its Fermi surface is in r²SCAN, PBEsol, LAK (the meta-GGA of Lebeda, Aschebrock and Kümmel), HSE06 and r²SCAN with spin–orbit coupling, all from that structure and any moments, with no further search. Spin–orbit coupling is left out unless it's named. The interpolated bands were cut into sheets at a row of energies, for a thermal mean at 295 K, and Chambers's formula was summed over the electrons' semiclassical orbits on them, without magnetic breakdown. Except in any section on phonons, the scattering isn't calculated. Every state is assumed to have either the same mean free path λ or the same relaxation time, whose size then cancels from the weak-field Hall coefficient. In r²SCAN with spin–orbit coupling the sheets are the program's coarser ones, since the run with the usual ones failed. The Hall tensors for assumed scattering in r²SCAN with spin–orbit coupling, at 295 K, and any bands' parts of them, come instead from further runs, in which our own code summed the weak-field limit of Chambers's formula over the sheets' triangles, with no orbits. Those sheets were cut at the usual accuracy, though in r²SCAN with spin–orbit coupling without the program's optional refinement.", "definitions": "The Hall tensor R is that of E = (R B) × J, and is negative for electrons. Its mean is a third of its trace. The Hall density is 1/|eR|, from that mean, and counts the carriers only for a single round pocket. ρλ is the resistivity times an equal path, and its mean is that of the mean conductivity. The Hall mobility is the size of the mean R over the mean resistivity, so in an anisotropic metal it mixes directions. It's left out where the anisotropy is extreme, or puts it above the mobility for every choice of axes. The ballistic conductance is per area of the named plane. x lies along a, y in the plane of a and b, and z at right angles to both.", "tests": "Our tests, as shares of a Hall tensor's largest component (or of 0.5e-10 m³/C, if that is more), for assumed scattering: in the main method, finer meshes and sheets moved about 4,000 metals' tensors at 0 K by a median 0.3%, about one in 100 by over 10%, and the worst by 56%. Our own sum over the triangles stands in for the orbits where the usual sheets failed, where ρλ differs over tenfold between directions, or where the tensors at 0 and 295 K lie very far apart. In PBEsol, VASP with BoltzTraP2 repeated 131 cells of up to 8 atoms within a median 2.5% for equal paths and 5% for equal times, though a tenth were over about 20% off, and the worst 73%. The finer settings moved the mean transverse magnetoresistance at 100 T nm by a median 0.3% of itself and up to 20%, where it's over 0.001%. HSE06's k-mesh is twice as coarse as the others', and neither it nor the phonons' meshes were tested.", "lab_check": "Our Hall coefficients missed their lab check, which was fixed beforehand for equal paths. In 15 nonmagnetic compounds at room temperature, two of them silicides and none an aluminide, the main method's differed from the measured ones by a median 59%, with one sign wrong, and 5 of 14 elements' signs were wrong too. For equal times the compounds' differed by 57%, with no sign wrong. With the phonons' own scattering they differed by 39%, with no sign wrong, in the 14 that gave a value. Most of the measurements are of films or were read off figures, and three doubtful ones were left out. Other studies of three of our worst misses, which we looked for only afterwards, differ from those used by up to tenfold and lie nearer to ours, so these figures may overstate our errors up to twofold.", "series": ["Crystals in Immm with 4 Cu, 2+2 Ge and 1+2 X in the primitive cell: Hall coefficients", "Crystals in Immm with 4 Cu, 1+2 Y and 2+2 X in the primitive cell: Hall coefficients"], "doubts": ["Some of these results are doubtful; see the notes after them."], "with_the_phonons'_scattering": "Its phonons weren't calculated, so its stability is unchecked too.", "Hall_coefficient_at_295_K_for_assumed_scattering_1e-10_m3_C": {"r²SCAN": {"equal_mean_free_paths": {"field along a": 5.64, "field along b": 7.95, "field along c": 12.2, "mean": 8.59}, "equal_relaxation_times": {"field along a": 4.88, "field along b": 1.09, "field along c": 9.1, "mean": 5.02}}, "PBEsol": {"equal_mean_free_paths": {"field along a": 5.32, "field along b": 6.65, "field along c": 11.8, "mean": 7.91}, "equal_relaxation_times": {"field along a": 6.17, "field along b": 0.266, "field along c": 9.16, "mean": 5.2}}, "LAK": {"equal_mean_free_paths": {"field along a": 5.22, "field along b": 7.58, "field along c": 12.2, "mean": 8.33}, "equal_relaxation_times": {"field along a": 5.0, "field along b": 1.23, "field along c": 9.41, "mean": 5.21}}, "HSE06": {"equal_mean_free_paths": {"field along a": 5.36, "field along b": 9.24, "field along c": 12.1, "mean": 8.89}, "equal_relaxation_times": {"field along a": 6.01, "field along b": 2.13, "field along c": 9.36, "mean": 5.83}}, "r²SCAN with spin–orbit coupling": {"equal_mean_free_paths": {"field along a": 5.64, "field along b": 7.98, "field along c": 12.2, "mean": 8.6}, "equal_relaxation_times": {"field along a": 4.94, "field along b": 1.09, "field along c": 9.13, "mean": 5.06}}}, "its_mean_for_equal_paths": {"sign": "All 5 methods with a value have it positive, though they share that assumption.", "range_across_methods_1e-10_m3_C": 0.98, "as_percent_of_their_mean_size": 12.0}, "from_that_mean": {"r²SCAN": {"sign": "as of holes", "Hall_density_1e22_per_cm3": 0.727, "Hall_density_per_atom": 0.127, "Hall_mobility_for_each_nm_of_path_cm2_V_s": 2.82}, "PBEsol": {"sign": "as of holes", "Hall_density_1e22_per_cm3": 0.789, "Hall_density_per_atom": 0.138, "Hall_mobility_for_each_nm_of_path_cm2_V_s": 2.6}, "LAK": {"sign": "as of holes", "Hall_density_1e22_per_cm3": 0.75, "Hall_density_per_atom": 0.131, "Hall_mobility_for_each_nm_of_path_cm2_V_s": 2.71}, "HSE06": {"sign": "as of holes", "Hall_density_1e22_per_cm3": 0.702, "Hall_density_per_atom": 0.123, "Hall_mobility_for_each_nm_of_path_cm2_V_s": 2.92}, "r²SCAN with spin–orbit coupling": {"sign": "as of holes", "Hall_density_1e22_per_cm3": 0.725, "Hall_density_per_atom": 0.127, "Hall_mobility_for_each_nm_of_path_cm2_V_s": 2.82}}, "by_band_in_r²SCAN_for_equal_paths": {"about": "The bands near the Fermi level, upwards in energy, but for those with next to no part. Two that a screw axis sticks together on a face of the zone count as one.", "bands": [{"percent_of_the_conductivity": 2.3, "part_of_the_mean_Hall_coefficient_1e-10_m3_C": 1.53}, {"percent_of_the_conductivity": 42.8, "part_of_the_mean_Hall_coefficient_1e-10_m3_C": 4.35}, {"percent_of_the_conductivity": 54.9, "part_of_the_mean_Hall_coefficient_1e-10_m3_C": 2.71}]}, "magnetoresistance": {"about": "The rise of the resistivity in a field, in % and to no finer than 0.001, for equal paths. It depends only on the field times the path. A mean is over fields and currents along x, y and z. These values have no lab check.", "transverse_mean": {"r²SCAN": {"100 T nm": 1.6, "1000 T nm": 39.0}, "PBEsol": {"100 T nm": 1.5, "1000 T nm": 39.0}, "LAK": {"100 T nm": 1.5, "1000 T nm": 37.0}, "HSE06": {"100 T nm": 1.5, "1000 T nm": 38.0}, "r²SCAN with spin–orbit coupling": {"100 T nm": 1.6, "1000 T nm": 39.0}}, "longitudinal_mean": {"r²SCAN": {"100 T nm": 0.54, "1000 T nm": 10.0}, "PBEsol": {"100 T nm": 0.56, "1000 T nm": 10.0}, "LAK": {"100 T nm": 0.49, "1000 T nm": 9.6}, "HSE06": {"100 T nm": 0.49, "1000 T nm": 9.3}, "r²SCAN with spin–orbit coupling": {"100 T nm": 0.52, "1000 T nm": 10.0}}, "in_r²SCAN_at_100_T_nm": {"field along x": {"current along x": 0.27, "current along y": 2.1, "current along z": 2.8}, "field along y": {"current along x": 0.61, "current along y": 0.61, "current along z": 2.1}, "field along z": {"current along x": 0.9, "current along y": 1.4, "current along z": 0.73}}}, "Fermi_surface": {"r²SCAN": {"rho_lambda_1e-16_ohm_m2": {"along a": 21.8, "along b": 32.2, "along c": 46.0, "mean": 30.4}, "mean_speed_1e5_m_s": 6.37, "ballistic_conductance_1e15_S_m2": {"(001)": 0.184, "(100)": 0.292, "(010)": 0.219, "(110)": 0.289, "(101)": 0.289, "(011)": 0.223, "(111)": 0.285}}, "PBEsol": {"rho_lambda_1e-16_ohm_m2": {"along a": 22.1, "along b": 31.6, "along c": 45.8, "mean": 30.4}, "mean_speed_1e5_m_s": 6.05, "ballistic_conductance_1e15_S_m2": {"(001)": 0.186, "(100)": 0.29, "(010)": 0.222, "(110)": 0.289, "(101)": 0.287, "(011)": 0.226, "(111)": 0.284}}, "LAK": {"rho_lambda_1e-16_ohm_m2": {"along a": 22.3, "along b": 32.2, "along c": 46.1, "mean": 30.7}, "mean_speed_1e5_m_s": 6.45, "ballistic_conductance_1e15_S_m2": {"(001)": 0.185, "(100)": 0.287, "(010)": 0.218, "(110)": 0.286, "(101)": 0.285, "(011)": 0.222, "(111)": 0.282}}, "HSE06": {"rho_lambda_1e-16_ohm_m2": {"along a": 21.8, "along b": 32.9, "along c": 45.0, "mean": 30.5}, "mean_speed_1e5_m_s": 7.54, "ballistic_conductance_1e15_S_m2": {"(001)": 0.186, "(100)": 0.291, "(010)": 0.215, "(110)": 0.288, "(101)": 0.289, "(011)": 0.221, "(111)": 0.285}}, "r²SCAN with spin–orbit coupling": {"rho_lambda_1e-16_ohm_m2": {"along a": 21.8, "along b": 32.3, "along c": 46.2, "mean": 30.5}, "mean_speed_1e5_m_s": 6.33, "ballistic_conductance_1e15_S_m2": {"(001)": 0.184, "(100)": 0.292, "(010)": 0.218, "(110)": 0.289, "(101)": 0.289, "(011)": 0.223, "(111)": 0.285}}}, "at_0_K": {"Hall_coefficient_1e-10_m3_C": {"r²SCAN": {"equal_mean_free_paths": {"field along a": 6.79, "field along b": 7.79, "field along c": 12.2, "mean": 8.94}, "equal_relaxation_times": {"field along a": 4.75, "field along b": 1.03, "field along c": 9.0, "mean": 4.93}}}, "largest_change_of_a_component_with_finer_meshes_and_sheets_in_r²SCAN": {"equal_mean_free_paths": {"1e-10_m3_C": 0.022, "percent_of_the_largest_component": 0.2}, "equal_relaxation_times": {"1e-10_m3_C": 0.012, "percent_of_the_largest_component": 0.1}}}, "copper_calculated_likewise": {"Hall_coefficient_at_295_K_1e-10_m3_C": {"with_the_phonons'_scattering": {"r²SCAN": -0.399, "PBEsol": -0.389, "RPBE": -0.477}, "equal_mean_free_paths": {"r²SCAN": -0.357, "PBEsol": -0.358, "LAK": -0.35, "HSE06": -0.375}, "equal_relaxation_times": {"r²SCAN": -0.452, "PBEsol": -0.453, "LAK": -0.444, "HSE06": -0.472}}, "transverse_magnetoresistance_at_100_T_nm_percent": {"r²SCAN": 0.027, "PBEsol": 0.027, "LAK": 0.027, "HSE06": 0.028}}, "structure_in_r²SCAN": {"conventional_cell": {"lengths_A": [4.184, 6.6269, 13.8778], "angles_deg": [90.0, 90.0, 90.0]}, "primitive_vectors_A": [[-2.092, 3.3135, 6.9389], [2.092, -3.3135, 6.9389], [2.092, 3.3135, -6.9389]], "fractional_sites": [["Y", 0.0, 0.0, 0.0], ["Y", 0.3691, 0.8691, 0.5], ["Y", 0.6309, 0.1309, 0.5], ["Cu", 0.6434, 0.3315, 0.3119], ["Cu", 0.0197, 0.3315, 0.6881], ["Cu", 0.9803, 0.6685, 0.3119], ["Cu", 0.3566, 0.6685, 0.6881], ["Ge", 0.6905, 0.5, 0.1905], ["Ge", 0.3095, 0.5, 0.8095], ["Ge", 0.2168, 0.2168, 0.0], ["Ge", 0.7832, 0.7832, 0.0]]}, "notes_on_the_results": {"doubts": ["In r²SCAN its ρλ differs 2.1-fold between directions, so a polycrystal's Hall coefficient can lie far from this mean."]}, "run_times": ["relaxation of the crystal in our DFT code, with no result as it ran out of memory: 620 s on 32 vCPUs (AMD EPYC).", "r²SCAN relaxation of the crystal, with a search for lower electronic states, in our DFT code (11 atoms): 105 s on one H100.", "r²SCAN Fermi sheets at 295 K, with their orbits in a magnetic field, in our DFT code (11 atoms): 237 s on 16 vCPUs (AMD EPYC).", "r²SCAN Fermi sheets at 0 K, with their orbits in a magnetic field, in our DFT code, 2 runs (11 atoms): 130 to 419 s each on 16 vCPUs (Intel Xeon).", "PBEsol Fermi sheets at 295 K, with their orbits in a magnetic field, in our DFT code (11 atoms): 162 s on 16 vCPUs (Intel Xeon).", "LAK Fermi sheets at 295 K, with their orbits in a magnetic field, in our DFT code (11 atoms): 176 s on 16 vCPUs (AMD EPYC).", "HSE06 Fermi sheets at 295 K, with their orbits in a magnetic field, in our DFT code (11 atoms): 447 s on 16 vCPUs (AMD EPYC).", "r²SCAN with spin–orbit coupling Fermi sheets at 295 K, with their orbits in a magnetic field, in our DFT code, in which at least one calculation stopped for want of memory: 901 s on 16 vCPUs (Intel Xeon).", "r²SCAN with spin–orbit coupling Fermi sheets at 295 K, with their orbits in a magnetic field, in our DFT code (11 atoms): 369 s on 16 vCPUs (Intel Xeon).", "r²SCAN with spin–orbit coupling Fermi sheets at 295 K, for the sum over their triangles, in our DFT code (11 atoms): 240 s on 16 vCPUs (AMD EPYC)."]}